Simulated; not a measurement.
{"formula": "Sc2ZnAl9", "space_group": "P4/mmm", "property": "orbital make-up of the electronic states", "method": {"name": "r²SCAN, with Löwdin's projections of the states", "program": "our DFT code", "known_error": "In our tests on 61 crystals, our DFT code and VASP agreed within 0.05 eV on a centre and 1 point on a share nine times in ten, but another choice of orbitals often changes a share by 10 to 60% of itself, and typically moves a centre by 0.1 eV, or by 0.3 for an early metal's d and 0.7 for a metal's p."}, "notes": ["Our DFT code projects the states on free atoms' orbitals, made orthogonal by Löwdin's method, and our own script averages over energy, so counts and shares are approximate.", "A shell's centre is the mean energy of the middle 80% of its filled states, over all its element's atoms, and its marks are the means around their 10% and 90% points. Its count includes its share of the bonds, so a formally empty shell has one too.", "In our tests against measurement (in arXiv:1505.05245 and arXiv:2007.11150), r²SCAN put the d states of Zn and Cd 1.6 to 3.2 eV too high.", "Energies are from the Fermi level, and states are counted down to −17 eV. A shell may have gaps between its marks, so its centre is a mean and needn't be a level. Weight in a distant band can pull a mark far out, and the centre too.", "Densities of states are of both spins, and are converged to about 5%, except beside narrow peaks and in dips. Those at the Fermi level are averaged over about 0.1 eV, so beside a steep edge they take in its tail.", "The rest of the states lies in shells that aren't named, such as most elements' outer s, or in no orbital, as between the atoms. Most metals' empty p shells aren't projected on, so their neighbours' counts and shares take in part of that weight.", "The d shell of Sc is wide enough to take in part of the neighbours' states, so its weight in the filled states and at the Fermi level can be too high."], "structure": {"cell": {"a": 4.044, "c": 12.294}, "sites": [["Sc", "2g", 0, 0, 0.3339], ["Zn", "1a", 0, 0, 0], ["Al", "1c", 0.5, 0.5, 0], ["Al", "2e", 0, 0.5, 0.5], ["Al", "2h", 0.5, 0.5, 0.3314], ["Al", "4i", 0, 0.5, 0.1615]], "relaxed_in": "r²SCAN", "starting_structure": "a calculated one from the Alexandria database"}, "values": {"filled_shells": {"Sc 3d": {"electrons_per_atom": 2.2, "centre_eV": -2.14, "lower_mark_eV": -5.3, "upper_mark_eV": -0.4}, "Zn 3d": {"electrons_per_atom": 9.9, "centre_eV": -7.92, "lower_mark_eV": -8.2, "upper_mark_eV": -7.5}, "Al 3p": {"electrons_per_atom": 2.2, "centre_eV": -3.95, "lower_mark_eV": -8.2, "upper_mark_eV": -1.0}}, "states_at_the_fermi_level_per_eV_per_atom": 0.42, "mean_states_per_eV_per_atom_in_ranges_from_the_fermi_level": {"−1.5 to 0 eV": 0.35, "−0.3 to 0 eV": 0.38, "0 to 0.3 eV": 0.39, "0 to 1.5 eV": 0.45}, "shares_at_the_fermi_level_percent": {"Al 3p": 45, "Sc 3d": 24, "Zn 3d": 1, "the rest": 30}, "states_at_the_fermi_level_per_eV_per_atom_of_its_element": {"Sc 3d": 0.62, "Zn 3d": 0.031, "Al 3p": 0.25}}, "ground_state": {"method": "r²SCAN", "program": "our DFT code", "energy_above_hull_meV_per_atom": 54, "magnetic_order": "none"}, "notes_on_the_results": {"notes": ["Within 1.5 eV of the Fermi level the density of states, per eV and atom and averaged over about 0.1 eV, is highest (0.54) at +1.25 eV. Within 1.5 eV of the Fermi level it is lowest (0.24) at −0.65 eV."]}, "run_times": {"this_property": ["Our DFT code, r²SCAN single point with density of states (12 atoms, 243 k-points, 1,536-point k-mesh for the density of states): 7 s on 16 vCPUs (AMD EPYC)."]}}